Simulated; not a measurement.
{"formula": "Ba2ZnFe2F14", "space_group": "Pc", "property": "magnetic ground state among collinear orders", "method": {"name": "r²SCAN+U (U = 2.5 eV on Fe)", "program": "dft", "known_error": "On oxides and halides with a U in our tests, it told rightly whether a magnet has a net moment or is an antiferromagnet in 158 of 184, missed measured ordered moments by 0.3 μB on average, and gave an order to 10 of 11 that really have none. Its competing phases and elements may have used any of our builds. Put on one zero, their energies agreed within 0.13 meV per atom in nine of ten, but about one magnetic run in fifty ended in another state."}, "notes": ["The moments are spins alone, and a site's is that within a sphere whose radius is about 0.4 of its atom's shortest bond.", "A label such as Fe1 counts that element's sites, in the structure's order.", "In our tests on five chlorides and bromides, the gap in r²SCAN with a U was up to 1.5 eV too narrow. We have tested no fluoride, whose gap may be several eV too narrow."], "caution": "Some of these results are doubtful; see the notes after them.", "values": {"magnetic_order": "ferrimagnetic", "kind_of_order_is_decided_in_this_method": false, "net_moment_μB_per_formula_unit": 8.0, "magnetisation_T": 0.36, "site_moments_μB": {"Zn": -0.07, "Fe1": 3.29, "Fe2": 3.96, "F1": 0.04, "F2": 0.13, "F3": -0.28, "F4": 0.04, "F5": 0.14, "F6": -0.56, "F7": 0.04, "F10": 0.14, "F11": 0.06, "F12": 0.03, "F13": 0.1, "F14": 0.05}, "list_of_orders": [{"order": "parallel spins on Fe1 and Fe2 with F3 and F6 opposed", "energy_meV_per_magnetic_atom": 0}, {"order": "spins opposed in none of the Fe1–Fe2 pairs at 4.87 Å, half at 5.27 Å and none of the Fe2–Fe2 pairs at 5.58 Å, with other directions of the spins on F (a net 0.0 μB per formula unit)", "energy_meV_per_magnetic_atom": 0.2}, {"order": "spins opposed in none of the Fe1–Fe2 pairs at 4.87 Å, half at 5.27 Å and all of the Fe2–Fe2 pairs at 5.58 Å", "energy_meV_per_magnetic_atom": 0.7}, {"order": "spins opposed in all of the Fe1–Fe2 pairs at 4.87 Å, half at 5.27 Å and all of the Fe2–Fe2 pairs at 5.58 Å", "energy_meV_per_magnetic_atom": 8.1}]}, "structure": {"cell": {"a": 5.643, "b": 9.884, "c": 9.358, "beta": 94.07}, "sites": [["Ba", "2a", 0, 0.0416, 0], ["Ba", "2a", 0.5025, 0.4599, 0.0025], ["Zn", "2a", 0.0514, 0.3568, 0.6964], ["Fe", "2a", 0.5428, 0.1292, 0.6955], ["Fe", "2a", 0.9343, 0.346, 0.3087], ["F", "2a", 0.0248, 0.4339, 0.5004], ["F", "2a", 0.087, 0.1877, 0.3654], ["F", "2a", 0.1391, 0.2911, 0.8898], ["F", "2a", 0.2124, 0.4632, 0.2521], ["F", "2a", 0.2541, 0.0552, 0.7454], ["F", "2a", 0.3178, 0.2253, 0.0786], ["F", "2a", 0.3833, 0.2917, 0.6436], ["F", "2a", 0.4931, 0.0613, 0.5227], ["F", "2a", 0.6179, 0.1975, 0.8672], ["F", "2a", 0.6372, 0.3175, 0.378], ["F", "2a", 0.7253, 0.0185, 0.246], ["F", "2a", 0.7734, 0.4658, 0.7543], ["F", "2a", 0.8395, 0.2919, 0.1196], ["F", "2a", 0.8486, 0.2034, 0.6361]], "relaxed_in": "r²SCAN+U (U = 2.5 eV on Fe)", "starting_structure": "a calculated one from the Materials Project"}, "ground_state": {"method": "r²SCAN+U", "program": "dft", "energy_above_hull_meV_per_atom": 57}, "notes_on_the_results": {"notes": ["By their coarse meshes of k-points, the list's energies can be several meV off.", "The magnetic order is undecided, since the lowest states are too close to rank with confidence. One of them has opposed spins and no net moment, and the values are for another.", "This is the lowest state found from 67 collinear starts. The list's distances and energies, per Fe, are from rougher runs with fewer k-points, on one structure close to the final one. In the rougher runs, an opposed order at +0.7 meV per Fe has a gap in r²SCAN+U that is 0.06 eV wider than parallel spins'. Spins are opposed in all of the contacts between its F₂ radicals and their nearest Fe atoms, at 3.38 to 3.41 Å. In the list, each spin on F was started as it lies to its nearest metal spin in this state, unless it has other directions. The list leaves out further states.", "The electrons with a U may settle in several states, and this is the lowest that a search found in this cell."]}}